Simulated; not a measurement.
{"material": "Mg₀.₀₆₂₅Cd₀.₁₂₅Zn₀.₈₁₂₅O/ZnO on ZnO(10−10)", "family": "junctions of wurtzite nitrides and oxides", "design": {"substrate": "ZnO", "face": "10-10", "first": "Mg0.0625Cd0.125Zn0.8125O", "second": "ZnO"}, "junction": "Mg₀.₀₆₂₅Cd₀.₁₂₅Zn₀.₈₁₂₅O/ZnO on ZnO(10−10)", "substrate": "ZnO", "face": "10-10", "method": "VASP. Each layer is strained to the substrate's lattice and relaxed in r²SCAN+rVV10. Its band edges are HSE06's, plus the shift that spin–orbit coupling gives the valence edge in r²SCAN. A superlattice of the two, relaxed in r²SCAN, lines them up. An alloy's conduction edge is the centre of its lowest unfolded valley.", "check_against_measurements": {"summary": "Against ten measured wurtzite junctions, all with GaN or ZnO as one side, changes in the barrier for holes were worse than predicting none. That comes from ScAlN on GaN, which missed a second-hand value (Jin et al., 2020, as quoted by Lonergan et al., 2026) by 0.79 eV. Our DFT code gives the same barrier within 0.01, and the cause is unchecked. Scandium was left out of these rules after that was seen. The other nine missed by 0.07 on average, where their measured barriers average only 0.11 and none is over 0.25, so they miss the bar too. Of four barriers for electrons, two came out at about half the measured value, and one at over twice it. Larger barriers are unchecked, and the gaps weren't scored.", "properties": {"barrier for electrons": {"bar": "missed, with only four measured junctions against the six needed, which were 0.18 eV off on barriers that average 0.33", "least_change_taken_as_resolved": "0.35 eV"}, "barrier for holes": {"bar": "missed, with an error in a change of 0.25 eV, or 0.09 without one junction with scandium, where predicting no change has 0.17 and the bar is half of that", "least_change_taken_as_resolved": "0.35 eV"}}, "failed": {"barrier for holes, counting one junction with scandium, which was then left out of the family": "an error in a change of 0.25 eV, against a bar of 0.09 and 0.17 for predicting no change"}}, "limits": "The atoms are at rest and the interfaces abrupt. Each layer is taken as coherent and uniform, whether or not it could be grown so. This method's gaps are mostly too small, by up to about 0.3 eV in cubic III–V compounds, 0.5 in cubic II–VI ones and 0.9 in ZnO, so it can close a narrow gap that is really open. An alloy's small cell can split its top valence bands without any strain, which lifts its valence edge. The small cell also mixes the valleys, so the conduction edge can lie 0.3 eV above the cell's lowest level, and is then uncertain by about 0.1.", "definition": "A barrier is the step in energy that a carrier meets in passing from the first layer into the second, as the mean of the superlattice's two interfaces. For electrons it is the second layer's conduction edge less the first's, and for holes the first layer's valence edge less the second's.", "barriers_eV": {"HSE06": {"electrons": 0.192, "holes": 0.042}, "HSE06 with spin–orbit coupling": {"electrons": 0.192, "holes": 0.029}}, "alignment_as_calculated": "of type I, with both carriers in the first layer, though its smaller barrier is near enough to zero for the method's error to change the type", "first_layer": {"material": "Mg0.0625Cd0.125Zn0.8125O", "cell": "one special quasirandom structure of 32 atoms", "unstrained_a_by_Vegards_law_A": 3.275, "mean_strain_in_plane_percent": -1.44, "strain_along_growth_axis_percent": 1.7, "mean_tensile_stress_in_plane_GPa": -2.1, "mean_bond_lengths_A": {"Cd–O": 2.154, "Mg–O": 1.962, "Zn–O": 1.972}, "band_gap_eV": {"HSE06": 2.255, "HSE06 with spin–orbit coupling": 2.249}, "HSE06_valleys_above_conduction_edge_eV": {"Γ": [0.0], "U": [4.72, 4.75, 4.72], "M": [5.09, 5.19, 5.04], "K": [6.65]}, "r2SCAN_splitting_of_top_two_valence_bands_by_strain_and_the_cells_low_symmetry_eV": 0.081, "structure_before_relaxing": {"cell_A": [[10.428, 0.0, 0.0], [0.0, 6.456, 0.0], [0.0, -3.228, 5.722]], "symbols": ["Cd", "O", "Zn", "O", "Zn", "O", "Cd", "O", "Zn", "O", "Zn", "O", "Zn", "O", "Zn", "O", "Zn", "O", "Zn", "O", "Zn", "O", "Zn", "O", "Zn", "O", "Zn", "O", "Mg", "O", "Zn", "O"], "positions_A": [[1.304, 0.0, 1.907], [3.259, 0.0, 1.907], [3.91, 1.614, 0.954], [0.652, 1.614, 0.954], [1.304, -1.614, 4.768], [3.259, -1.614, 4.768], [3.91, 0.0, 3.815], [0.652, 0.0, 3.815], [1.304, 3.228, 1.907], [3.259, 3.228, 1.907], [3.91, 4.842, 0.954], [0.652, 4.842, 0.954], [1.304, 1.614, 4.768], [3.259, 1.614, 4.768], [3.91, 3.228, 3.815], [0.652, 3.228, 3.815], [6.518, 0.0, 1.907], [8.473, 0.0, 1.907], [9.124, 1.614, 0.954], [5.866, 1.614, 0.954], [6.518, -1.614, 4.768], [8.473, -1.614, 4.768], [9.124, 0.0, 3.815], [5.866, 0.0, 3.815], [6.518, 3.228, 1.907], [8.473, 3.228, 1.907], [9.124, 4.842, 0.954], [5.866, 4.842, 0.954], [6.518, 1.614, 4.768], [8.473, 1.614, 4.768], [9.124, 3.228, 3.815], [5.866, 3.228, 3.815]]}, "structure_after_relaxing": {"cell_A": [[10.428, 0.0, 0.0], [0.0, 6.456, 0.0], [0.0, -3.228, 5.769]], "symbols": ["Cd", "O", "Zn", "O", "Zn", "O", "Cd", "O", "Zn", "O", "Zn", "O", "Zn", "O", "Zn", "O", "Zn", "O", "Zn", "O", "Zn", "O", "Zn", "O", "Zn", "O", "Zn", "O", "Mg", "O", "Zn", "O"], "positions_A": [[1.258, -0.002, 1.943], [3.428, 0.001, 1.807], [3.949, 1.646, 0.935], [0.572, 1.74, 0.89], [1.218, -1.641, 4.834], [3.185, -1.734, 4.913], [3.949, -0.014, 3.876], [0.591, -0.001, 3.982], [1.298, 3.221, 1.925], [3.296, 3.227, 1.946], [3.948, 4.81, 0.94], [0.579, 4.709, 0.891], [1.233, 1.631, 4.838], [3.202, 1.724, 4.907], [3.867, 3.232, 3.846], [0.67, 3.221, 3.8], [6.541, -0.005, 1.889], [8.534, 0.001, 1.933], [9.048, 1.644, 0.949], [5.93, 1.626, 0.92], [6.541, -1.64, 4.799], [8.506, -1.639, 4.819], [9.044, 0.011, 3.86], [6.129, 0.015, 3.816], [6.47, 3.239, 1.951], [8.441, 3.231, 1.963], [9.057, 4.815, 0.946], [5.93, 4.834, 0.91], [6.543, 1.647, 4.804], [8.491, 1.65, 4.824], [9.121, 3.226, 3.817], [5.854, 3.224, 3.833]]}}, "second_layer": {"material": "ZnO", "cell": "four atoms", "unstrained_a_by_Vegards_law_A": 3.228, "mean_strain_in_plane_percent": 0.0, "strain_along_growth_axis_percent": 0.02, "mean_tensile_stress_in_plane_GPa": 0.0, "mean_bond_lengths_A": {"Zn–O": 1.97}, "band_gap_eV": {"HSE06": 2.49, "HSE06 with spin–orbit coupling": 2.471}, "HSE06_valleys_above_conduction_edge_eV": {"Γ": [-0.0], "U": [4.82, 4.82, 4.82], "M": [5.34, 5.34, 5.34], "K": [6.86]}, "r2SCAN_splitting_of_top_two_valence_bands_eV": 0.036, "structure_before_relaxing": {"cell_A": [[5.214, 0.0, 0.0], [0.0, 3.228, 0.0], [0.0, -1.614, 2.796]], "symbols": ["Zn", "O", "Zn", "O"], "positions_A": [[1.304, 0.0, 1.864], [3.259, 0.0, 1.864], [3.91, 1.614, 0.932], [0.652, 1.614, 0.932]]}, "structure_after_relaxing": {"cell_A": [[5.214, 0.0, 0.0], [0.0, 3.228, 0.0], [0.0, -1.614, 2.796]], "symbols": ["Zn", "O", "Zn", "O"], "positions_A": [[1.293, 0.0, 1.864], [3.269, -0.0, 1.864], [3.9, 1.614, 0.932], [0.662, 1.614, 0.932]]}}, "superlattice_before_relaxing": {"cell_A": [[10.428, 0.0, 0.0], [0.0, 6.456, 0.0], [0.0, 0.0, 22.722]], "symbols": ["Cd", "O", "Zn", "O", "Zn", "O", "Cd", "O", "Zn", "O", "Zn", "O", "Zn", "O", "Zn", "O", "Zn", "O", "Zn", "O", "Zn", "O", "Zn", "O", "Zn", "O", "Zn", "O", "Mg", "O", "Zn", "O", "Cd", "O", "Zn", "O", "Zn", "O", "Cd", "O", "Zn", "O", "Zn", "O", "Zn", "O", "Zn", "O", "Zn", "O", "Zn", "O", "Zn", "O", "Zn", "O", "Zn", "O", "Zn", "O", "Mg", "O", "Zn", "O", "Zn", "O", "Zn", "O", "Zn", "O", "Zn", "O", "Zn", "O", "Zn", "O", "Zn", "O", "Zn", "O", "Zn", "O", "Zn", "O", "Zn", "O", "Zn", "O", "Zn", "O", "Zn", "O", "Zn", "O", "Zn", "O", "Zn", "O", "Zn", "O", "Zn", "O", "Zn", "O", "Zn", "O", "Zn", "O", "Zn", "O", "Zn", "O", "Zn", "O", "Zn", "O", "Zn", "O", "Zn", "O", "Zn", "O", "Zn", "O", "Zn", "O", "Zn", "O"], "positions_A": [[1.258, 6.454, 1.943], [3.428, 0.001, 1.807], [3.949, 1.646, 0.935], [0.572, 1.74, 0.89], [1.218, 4.815, 4.834], [3.185, 4.722, 4.913], [3.949, 6.442, 3.876], [0.591, 6.455, 3.982], [1.298, 3.221, 1.925], [3.296, 3.227, 1.946], [3.948, 4.81, 0.94], [0.579, 4.709, 0.891], [1.233, 1.631, 4.838], [3.202, 1.724, 4.907], [3.867, 3.232, 3.846], [0.67, 3.221, 3.8], [6.541, 6.451, 1.889], [8.534, 0.001, 1.933], [9.048, 1.644, 0.949], [5.93, 1.626, 0.92], [6.541, 4.816, 4.799], [8.506, 4.817, 4.819], [9.044, 0.011, 3.86], [6.129, 0.015, 3.816], [6.47, 3.239, 1.951], [8.441, 3.231, 1.963], [9.057, 4.815, 0.946], [5.93, 4.834, 0.91], [6.543, 1.647, 4.804], [8.491, 1.65, 4.824], [9.121, 3.226, 3.817], [5.854, 3.224, 3.833], [1.258, 3.226, 7.712], [3.428, 3.229, 7.576], [3.949, 4.874, 6.704], [0.572, 4.968, 6.659], [1.218, 1.587, 10.604], [3.185, 1.494, 10.682], [3.949, 3.214, 9.645], [0.591, 3.227, 9.751], [1.298, 6.449, 7.694], [3.296, 6.455, 7.715], [3.948, 1.582, 6.709], [0.579, 1.481, 6.66], [1.233, 4.859, 10.607], [3.202, 4.952, 10.677], [3.867, 0.004, 9.615], [0.67, 6.449, 9.569], [6.541, 3.223, 7.658], [8.534, 3.229, 7.703], [9.048, 4.872, 6.719], [5.93, 4.854, 6.689], [6.541, 1.588, 10.568], [8.506, 1.589, 10.588], [9.044, 3.239, 9.629], [6.129, 3.243, 9.585], [6.47, 0.011, 7.72], [8.441, 0.003, 7.732], [9.057, 1.587, 6.715], [5.93, 1.606, 6.679], [6.543, 4.875, 10.573], [8.491, 4.878, 10.593], [9.121, 6.454, 9.586], [5.854, 6.452, 9.603], [1.293, 0.0, 13.402], [3.269, -0.0, 13.402], [3.9, 1.614, 12.47], [0.662, 1.614, 12.47], [1.293, 4.842, 16.198], [3.269, 4.842, 16.198], [3.9, 6.456, 15.266], [0.662, -0.0, 15.266], [1.293, 3.228, 18.994], [3.269, 3.228, 18.994], [3.9, 4.842, 18.062], [0.662, 4.842, 18.062], [1.293, 1.614, 21.79], [3.269, 1.614, 21.79], [3.9, 3.228, 20.858], [0.662, 3.228, 20.858], [1.293, 3.228, 13.402], [3.269, 3.228, 13.402], [3.9, 4.842, 12.47], [0.662, 4.842, 12.47], [1.293, 1.614, 16.198], [3.269, 1.614, 16.198], [3.9, 3.228, 15.266], [0.662, 3.228, 15.266], [1.293, 0.0, 18.994], [3.269, -0.0, 18.994], [3.9, 1.614, 18.062], [0.662, 1.614, 18.062], [1.293, 4.842, 21.79], [3.269, 4.842, 21.79], [3.9, 6.456, 20.858], [0.662, -0.0, 20.858], [6.507, 0.0, 13.402], [8.483, -0.0, 13.402], [9.114, 1.614, 12.47], [5.876, 1.614, 12.47], [6.507, 4.842, 16.198], [8.483, 4.842, 16.198], [9.114, 6.456, 15.266], [5.876, -0.0, 15.266], [6.507, 3.228, 18.994], [8.483, 3.228, 18.994], [9.114, 4.842, 18.062], [5.876, 4.842, 18.062], [6.507, 1.614, 21.79], [8.483, 1.614, 21.79], [9.114, 3.228, 20.858], [5.876, 3.228, 20.858], [6.507, 3.228, 13.402], [8.483, 3.228, 13.402], [9.114, 4.842, 12.47], [5.876, 4.842, 12.47], [6.507, 1.614, 16.198], [8.483, 1.614, 16.198], [9.114, 3.228, 15.266], [5.876, 3.228, 15.266], [6.507, 0.0, 18.994], [8.483, -0.0, 18.994], [9.114, 1.614, 18.062], [5.876, 1.614, 18.062], [6.507, 4.842, 21.79], [8.483, 4.842, 21.79], [9.114, 6.456, 20.858], [5.876, -0.0, 20.858]]}, "superlattice_after_relaxing": {"cell_A": [[10.428, 0.0, 0.0], [0.0, 6.456, 0.0], [0.0, 0.0, 22.722]], "symbols": ["Cd", "O", "Zn", "O", "Zn", "O", "Cd", "O", "Zn", "O", "Zn", "O", "Zn", "O", "Zn", "O", "Zn", "O", "Zn", "O", "Zn", "O", "Zn", "O", "Zn", "O", "Zn", "O", "Mg", "O", "Zn", "O", "Cd", "O", "Zn", "O", "Zn", "O", "Cd", "O", "Zn", "O", "Zn", "O", "Zn", "O", "Zn", "O", "Zn", "O", "Zn", "O", "Zn", "O", "Zn", "O", "Zn", "O", "Zn", "O", "Mg", "O", "Zn", "O", "Zn", "O", "Zn", "O", "Zn", "O", "Zn", "O", "Zn", "O", "Zn", "O", "Zn", "O", "Zn", "O", "Zn", "O", "Zn", "O", "Zn", "O", "Zn", "O", "Zn", "O", "Zn", "O", "Zn", "O", "Zn", "O", "Zn", "O", "Zn", "O", "Zn", "O", "Zn", "O", "Zn", "O", "Zn", "O", "Zn", "O", "Zn", "O", "Zn", "O", "Zn", "O", "Zn", "O", "Zn", "O", "Zn", "O", "Zn", "O", "Zn", "O", "Zn", "O"], "positions_A": [[1.226, 6.454, 1.909], [3.398, -0.003, 1.72], [3.951, 1.67, 0.911], [0.588, 1.76, 0.852], [1.233, 4.82, 4.838], [3.201, 4.735, 4.901], [3.929, 6.442, 3.799], [0.607, 6.458, 3.97], [1.298, 3.225, 1.928], [3.292, 3.227, 1.953], [3.949, 4.781, 0.907], [0.589, 4.692, 0.852], [1.243, 1.637, 4.838], [3.214, 1.709, 4.895], [3.876, 3.228, 3.849], [0.674, 3.227, 3.803], [6.556, 6.455, 1.917], [8.554, 0.002, 1.947], [9.061, 1.65, 0.97], [5.928, 1.627, 0.984], [6.534, 4.819, 4.812], [8.504, 4.824, 4.823], [9.056, 0.015, 3.875], [6.113, 0.017, 3.837], [6.491, 3.236, 1.985], [8.461, 3.229, 1.986], [9.062, 4.808, 0.972], [5.926, 4.833, 0.98], [6.541, 1.644, 4.818], [8.488, 1.649, 4.829], [9.125, 3.23, 3.84], [5.862, 3.221, 3.86], [1.251, 3.231, 7.769], [3.422, 3.229, 7.599], [3.944, 4.865, 6.704], [0.584, 4.957, 6.666], [1.23, 1.565, 10.628], [3.191, 1.474, 10.679], [3.956, 3.216, 9.68], [0.597, 3.234, 9.829], [1.304, 6.457, 7.684], [3.299, 6.457, 7.702], [3.944, 1.592, 6.706], [0.59, 1.503, 6.665], [1.24, 4.9, 10.627], [3.203, 4.973, 10.673], [3.883, 0.002, 9.596], [0.665, 6.459, 9.557], [6.544, 3.225, 7.662], [8.542, 3.233, 7.701], [9.056, 4.873, 6.715], [5.927, 4.853, 6.698], [6.546, 1.587, 10.552], [8.516, 1.593, 10.567], [9.047, 3.247, 9.623], [6.136, 3.25, 9.584], [6.473, 0.019, 7.703], [8.445, 0.007, 7.71], [9.065, 1.593, 6.712], [5.928, 1.617, 6.683], [6.55, 4.887, 10.556], [8.499, 4.89, 10.571], [9.118, 6.463, 9.56], [5.869, 6.454, 9.583], [1.296, 0.001, 13.435], [3.267, -0.001, 13.463], [3.893, 1.586, 12.501], [0.644, 1.597, 12.501], [1.289, 4.834, 16.19], [3.267, 4.829, 16.21], [3.908, 6.451, 15.309], [0.647, -0.004, 15.285], [1.293, 3.221, 18.954], [3.269, 3.222, 18.983], [3.903, 4.842, 18.071], [0.656, 4.844, 18.051], [1.286, 1.638, 21.76], [3.269, 1.628, 21.791], [3.901, 3.223, 20.835], [0.651, 3.224, 20.797], [1.29, 3.229, 13.387], [3.272, 3.228, 13.396], [3.898, 4.869, 12.503], [0.648, 4.862, 12.499], [1.288, 1.613, 16.19], [3.266, 1.617, 16.21], [3.897, 3.223, 15.266], [0.659, 3.224, 15.254], [1.288, -0.007, 18.995], [3.268, -0.006, 19.009], [3.903, 1.603, 18.07], [0.656, 1.599, 18.051], [1.285, 4.812, 21.759], [3.268, 4.818, 21.789], [3.89, 6.452, 20.878], [0.665, -0.003, 20.862], [6.491, -0.004, 13.385], [8.463, 0.004, 13.395], [9.102, 1.611, 12.449], [5.874, 1.612, 12.412], [6.508, 4.831, 16.19], [8.481, 4.835, 16.195], [9.102, 6.454, 15.258], [5.882, -0.005, 15.255], [6.507, 3.221, 18.999], [8.478, 3.224, 18.999], [9.109, 4.839, 18.066], [5.879, 4.838, 18.06], [6.505, 1.614, 21.812], [8.473, 1.614, 21.812], [9.112, 3.225, 20.867], [5.875, 3.224, 20.868], [6.493, 3.237, 13.362], [8.47, 3.234, 13.373], [9.108, 4.856, 12.445], [5.877, 4.85, 12.398], [6.509, 1.616, 16.188], [8.481, 1.618, 16.195], [9.109, 3.227, 15.241], [5.875, 3.224, 15.235], [6.505, -0.006, 19.012], [8.481, -0.004, 19.012], [9.109, 1.607, 18.066], [5.879, 1.605, 18.059], [6.506, 4.835, 21.809], [8.473, 4.836, 21.813], [9.116, 6.453, 20.882], [5.868, -0.003, 20.882]]}, "run_times": ["r²SCAN+rVV10 relaxation of a strained layer in VASP, 2 runs (4 to 32 atoms): 126 to 1,823 s each on 16 vCPUs (AMD EPYC, Intel Xeon).", "r²SCAN and HSE06 levels of a strained layer in VASP, 2 runs (4 to 32 atoms): 204 to 3,150 s each on 16 vCPUs (AMD EPYC).", "r²SCAN levels of a strained layer, without and with spin–orbit coupling, in VASP, 2 runs (4 to 32 atoms): 68 to 845 s each on 16 vCPUs (AMD EPYC, Intel Xeon).", "r²SCAN relaxation of the superlattice in VASP (128 atoms): 3,079 s on 60 vCPUs (Intel Xeon)."]}